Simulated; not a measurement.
{"series": "added O, on Ge(110), with one H on each top Ge atom", "what_changes": "the coverage", "about": "These values are gathered from the members' own records, and the series may have further members that aren't given here. A pair of members is compared in the methods that have both. The methods disagree on it if two put it in opposite orders, each by more than any stated margin, and it's otherwise too close to tell if one is within that margin. Signs are counted likewise. A percentage is null where the mean size is within the margin. Agreement between methods doesn't show that they're right.", "quantities": [{"quantity": "the mean energy of 1/2 O₂(g) → O(surface), in eV", "methods_and_checks": ["r²SCAN+rVV10, on the lowest structures that a search on learned potentials and DFT's relaxations found. A mean or a change counts from the starting surface. RPBE, rev-vdW-DF2 and HSE06 are single points on the r²SCAN+rVV10 structures and lattice, and of those only rev-vdW-DF2 has dispersion. The cell keeps the untreated lattice, so a modified layer can be strained. Energies have no zero-point, thermal or spin–orbit terms, and none is a barrier. Against measurements, r²SCAN+rVV10 overbound atoms on metals by a mean 12% of their bonds (28% for halogens), where RPBE erred by 5%, and its shifts of levels were off by 38%. Both missed our marks. No binding energy was checked on a semiconductor."], "members": [{"member": "0.7 per nm², or 1/6 for each (1×1) cell of the unreconstructed face", "note": "The added atoms lie on the surface, and break none of its back bonds.", "r²SCAN+rVV10": -2.55, "RPBE": -2.27, "rev-vdW-DF2": -2.52, "HSE06": -2.46}, {"member": "1.5 per nm², or 1/3 for each (1×1) cell of the unreconstructed face", "note": "The added atoms lie on the surface, and break none of its back bonds.", "r²SCAN+rVV10": -2.65, "RPBE": -2.34, "rev-vdW-DF2": -2.62, "HSE06": -2.55}, {"member": "4.4 per nm², or 1 for each (1×1) cell of the unreconstructed face", "note": "The added atoms lie on the surface, and break none of its back bonds.", "r²SCAN+rVV10": -2.77, "RPBE": -2.41, "rev-vdW-DF2": -2.74, "HSE06": -2.66}, {"member": "8.8 per nm², or 2 for each (1×1) cell of the unreconstructed face", "note": "The added atoms lie on the surface, and break none of its back bonds.", "r²SCAN+rVV10": -2.74, "RPBE": -2.4, "rev-vdW-DF2": -2.72, "HSE06": -2.63}, {"member": "17.7 per nm², or 4 for each (1×1) cell of the unreconstructed face", "note": "Back bonds broken in the cell: 12. Added atoms that lie beneath a neighbour: 0.", "r²SCAN+rVV10": -2.75, "RPBE": -2.21, "rev-vdW-DF2": -2.62, "HSE06": -2.56}, {"member": "26.5 per nm², or 6 for each (1×1) cell of the unreconstructed face", "note": "Back bonds broken in the cell: 25. Added atoms that lie beneath a neighbour: 12. Atoms other than H, N, O, S and halogens that lie over 1.2 Å from the starting places that they best match: 5 Ge (up to 4.1 Å; 4 lifted by over 1.5 Å, and at most 2.7).", "r²SCAN+rVV10": -2.64, "RPBE": -2.15, "rev-vdW-DF2": -2.51, "HSE06": -2.47}], "agreement": {"margin": 0.03, "all methods": {"on_each_member's_sign": {"agree": 6, "disagree": 0}, "on_each_pair's_order": {"agree": 8, "disagree": 3, "too_close_to_tell": 4}}, "RPBE against r²SCAN+rVV10": {"on_each_member's_sign": {"agree": 6, "disagree": 0}, "on_each_pair's_order": {"agree": 8, "disagree": 3, "too_close_to_tell": 4}, "mean_difference": 0.387, "mean_absolute_difference_as_percent_of_the_mean_size": 14.4, "mean_absolute_difference_in_changes_between_members_as_percent_of_their_mean_size": 122.4}, "rev-vdW-DF2 against r²SCAN+rVV10": {"on_each_member's_sign": {"agree": 6, "disagree": 0}, "on_each_pair's_order": {"agree": 9, "disagree": 0, "too_close_to_tell": 6}, "mean_difference": 0.0617, "mean_absolute_difference_as_percent_of_the_mean_size": 2.3, "mean_absolute_difference_in_changes_between_members_as_percent_of_their_mean_size": 55.9}, "HSE06 against r²SCAN+rVV10": {"on_each_member's_sign": {"agree": 6, "disagree": 0}, "on_each_pair's_order": {"agree": 9, "disagree": 0, "too_close_to_tell": 6}, "mean_difference": 0.128, "mean_absolute_difference_as_percent_of_the_mean_size": 4.8, "mean_absolute_difference_in_changes_between_members_as_percent_of_their_mean_size": 46.7}}}, {"quantity": "the rise of the vacuum level over the slab's inside, in eV", "methods_and_checks": [{"for": ["0.7 per nm², or 1/6 for each (1×1) cell of the unreconstructed face", "1.5 per nm², or 1/3 for each (1×1) cell of the unreconstructed face", "4.4 per nm², or 1 for each (1×1) cell of the unreconstructed face", "8.8 per nm², or 2 for each (1×1) cell of the unreconstructed face"], "about": "r²SCAN+rVV10, on the lowest structures that a search on learned potentials and DFT's relaxations found. A mean or a change counts from the starting surface. RPBE, rev-vdW-DF2 and HSE06 are single points on the r²SCAN+rVV10 structures and lattice, and of those only rev-vdW-DF2 has dispersion. The cell keeps the untreated lattice, so a modified layer can be strained. Energies have no zero-point, thermal or spin–orbit terms, and none is a barrier. Against measurements, r²SCAN+rVV10 overbound atoms on metals by a mean 12% of their bonds (28% for halogens), where RPBE erred by 5%, and its shifts of levels were off by 38%. Both missed our marks. No binding energy was checked on a semiconductor."}, {"for": ["17.7 per nm², or 4 for each (1×1) cell of the unreconstructed face", "26.5 per nm², or 6 for each (1×1) cell of the unreconstructed face"], "about": "r²SCAN+rVV10, on the lowest structures that a search on learned potentials and DFT's relaxations found. A mean or a change counts from the starting surface. RPBE, rev-vdW-DF2 and HSE06 are single points on the r²SCAN+rVV10 structures and lattice, and of those only rev-vdW-DF2 has dispersion. The cell keeps the untreated lattice, so a modified layer can be strained. Energies have no zero-point, thermal or spin–orbit terms, and none is a barrier. Against measurements, r²SCAN+rVV10 overbound atoms on metals by a mean 12% of their bonds (28% for halogens), where RPBE erred by 5%, and its shifts of levels were off by 38%. Both missed our marks. No binding energy was checked on a semiconductor. A rebuilt layer's shift of levels depends on the structure that its search ended in, which all the methods share. In 76 such layers a second search moved it by a mean 22% (0.24 eV) in r²SCAN+rVV10, and by up to 2 eV, with a change of sign. It moved 78 plain overlayers' shifts by a mean 4%, and seven of those by 0.05 to 0.5 eV."}], "members": [{"member": "0.7 per nm², or 1/6 for each (1×1) cell of the unreconstructed face", "r²SCAN+rVV10": 0.16, "RPBE": 0.15, "rev-vdW-DF2": 0.16, "HSE06": 0.17}, {"member": "1.5 per nm², or 1/3 for each (1×1) cell of the unreconstructed face", "r²SCAN+rVV10": 0.27, "RPBE": 0.25, "rev-vdW-DF2": 0.26, "HSE06": 0.29}, {"member": "4.4 per nm², or 1 for each (1×1) cell of the unreconstructed face", "r²SCAN+rVV10": 0.81, "RPBE": 0.75, "rev-vdW-DF2": 0.79, "HSE06": 0.85}, {"member": "8.8 per nm², or 2 for each (1×1) cell of the unreconstructed face", "r²SCAN+rVV10": 1.46, "RPBE": 1.34, "rev-vdW-DF2": 1.42, "HSE06": 1.55}, {"member": "17.7 per nm², or 4 for each (1×1) cell of the unreconstructed face", "r²SCAN+rVV10": 1.98, "RPBE": 1.84, "rev-vdW-DF2": 1.95, "HSE06": 2.13}, {"member": "26.5 per nm², or 6 for each (1×1) cell of the unreconstructed face", "r²SCAN+rVV10": 1.53, "RPBE": 1.4, "rev-vdW-DF2": 1.5, "HSE06": 1.65}], "agreement": {"margin": 0.03, "all methods": {"on_each_member's_sign": {"agree": 6, "disagree": 0}, "on_each_pair's_order": {"agree": 15, "disagree": 0}}, "RPBE against r²SCAN+rVV10": {"on_each_member's_sign": {"agree": 6, "disagree": 0}, "on_each_pair's_order": {"agree": 15, "disagree": 0}, "mean_difference": -0.08, "mean_absolute_difference_as_percent_of_the_mean_size": 7.7, "mean_absolute_difference_in_changes_between_members_as_percent_of_their_mean_size": 7.7}, "rev-vdW-DF2 against r²SCAN+rVV10": {"on_each_member's_sign": {"agree": 6, "disagree": 0}, "on_each_pair's_order": {"agree": 15, "disagree": 0}, "mean_difference": -0.0217, "mean_absolute_difference_as_percent_of_the_mean_size": 2.1, "mean_absolute_difference_in_changes_between_members_as_percent_of_their_mean_size": 2.0}, "HSE06 against r²SCAN+rVV10": {"on_each_member's_sign": {"agree": 6, "disagree": 0}, "on_each_pair's_order": {"agree": 15, "disagree": 0}, "mean_difference": 0.0717, "mean_absolute_difference_as_percent_of_the_mean_size": 6.9, "mean_absolute_difference_in_changes_between_members_as_percent_of_their_mean_size": 7.8}}}, {"quantity": "the energy to take off Ge(g), in eV", "methods_and_checks": ["r²SCAN+rVV10. Each value is one local removal from the lowest structure that a search found, with ligands from within 5 Å. What stays behind was only relaxed, so a value is an upper bound, and can jump by several eV between members with the atom that was within reach and how well its hole heals. All the methods share those structures, so their agreement doesn't make such a jump a trend in etching. None has been checked against a measurement. RPBE, rev-vdW-DF2 and HSE06 are single points on the r²SCAN+rVV10 structures and lattice, and of those only rev-vdW-DF2 has dispersion. The cell keeps the untreated lattice, so a modified layer can be strained. Energies have no zero-point, thermal or spin–orbit terms, and none is a barrier."], "members": [{"member": "0.7 per nm², or 1/6 for each (1×1) cell of the unreconstructed face", "note": "Bonds cut: 3 Ge–Ge and 1 Ge–O. With the rest in its lowest known form it would be 5.08 eV in r²SCAN+rVV10.", "r²SCAN+rVV10": 6.3, "RPBE": 5.19, "rev-vdW-DF2": 5.64, "HSE06": 6.1}, {"member": "1.5 per nm², or 1/3 for each (1×1) cell of the unreconstructed face", "note": "Bonds cut: 3 Ge–Ge and 1 Ge–O.", "r²SCAN+rVV10": 5.81, "RPBE": 4.88, "rev-vdW-DF2": 5.23, "HSE06": 5.56}, {"member": "4.4 per nm², or 1 for each (1×1) cell of the unreconstructed face", "note": "Bonds cut: 4 Ge–Ge.", "r²SCAN+rVV10": 6.76, "RPBE": 5.77, "rev-vdW-DF2": 6.15, "HSE06": 6.64}, {"member": "8.8 per nm², or 2 for each (1×1) cell of the unreconstructed face", "note": "Bonds cut: 3 Ge–Ge and 1 Ge–O.", "r²SCAN+rVV10": 5.88, "RPBE": 4.51, "rev-vdW-DF2": 5.11, "HSE06": 5.64}, {"member": "17.7 per nm², or 4 for each (1×1) cell of the unreconstructed face", "note": "Bonds cut: 4 Ge–O and 1 Ge–Ge. Its own record lists a doubt.", "r²SCAN+rVV10": 8.19, "RPBE": 6.75, "rev-vdW-DF2": 7.49, "HSE06": 8.31}, {"member": "26.5 per nm², or 6 for each (1×1) cell of the unreconstructed face", "note": "Bonds cut: 4 Ge–O.", "r²SCAN+rVV10": 4.46, "RPBE": 4.54, "rev-vdW-DF2": 4.6, "HSE06": 4.47}], "agreement": {"margin": 0.03, "all methods": {"on_each_member's_sign": {"agree": 6, "disagree": 0}, "on_each_pair's_order": {"agree": 13, "disagree": 1, "too_close_to_tell": 1}}, "RPBE against r²SCAN+rVV10": {"on_each_member's_sign": {"agree": 6, "disagree": 0}, "on_each_pair's_order": {"agree": 13, "disagree": 1, "too_close_to_tell": 1}, "mean_difference": -0.96, "mean_absolute_difference_as_percent_of_the_mean_size": 15.8, "mean_absolute_difference_in_changes_between_members_as_percent_of_their_mean_size": 41.2}, "rev-vdW-DF2 against r²SCAN+rVV10": {"on_each_member's_sign": {"agree": 6, "disagree": 0}, "on_each_pair's_order": {"agree": 14, "disagree": 1}, "mean_difference": -0.53, "mean_absolute_difference_as_percent_of_the_mean_size": 9.3, "mean_absolute_difference_in_changes_between_members_as_percent_of_their_mean_size": 22.6}, "HSE06 against r²SCAN+rVV10": {"on_each_member's_sign": {"agree": 6, "disagree": 0}, "on_each_pair's_order": {"agree": 15, "disagree": 0}, "mean_difference": -0.113, "mean_absolute_difference_as_percent_of_the_mean_size": 2.5, "mean_absolute_difference_in_changes_between_members_as_percent_of_their_mean_size": 12.2}}}, {"quantity": "the energy to take off GeO(g), in eV", "methods_and_checks": ["r²SCAN+rVV10. Each value is one local removal from the lowest structure that a search found, with ligands from within 5 Å. What stays behind was only relaxed, so a value is an upper bound, and can jump by several eV between members with the atom that was within reach and how well its hole heals. All the methods share those structures, so their agreement doesn't make such a jump a trend in etching. None has been checked against a measurement. RPBE, rev-vdW-DF2 and HSE06 are single points on the r²SCAN+rVV10 structures and lattice, and of those only rev-vdW-DF2 has dispersion. The cell keeps the untreated lattice, so a modified layer can be strained. Energies have no zero-point, thermal or spin–orbit terms, and none is a barrier."], "members": [{"member": "0.7 per nm², or 1/6 for each (1×1) cell of the unreconstructed face", "note": "Bonds cut: 3 Ge–Ge, 1 Ge–H, 1 Ge–O and 1 O–H. It had none of its 1 ligand, and took 1 from other atoms.", "r²SCAN+rVV10": 3.53, "RPBE": 2.33, "rev-vdW-DF2": 2.85, "HSE06": 3.3}, {"member": "1.5 per nm², or 1/3 for each (1×1) cell of the unreconstructed face", "note": "Bonds cut: 3 Ge–Ge, 1 Ge–H, 1 Ge–O and 1 O–H. It had none of its 1 ligand, and took 1 from other atoms.", "r²SCAN+rVV10": 3.73, "RPBE": 2.48, "rev-vdW-DF2": 3.04, "HSE06": 3.48}, {"member": "4.4 per nm², or 1 for each (1×1) cell of the unreconstructed face", "note": "Bonds cut: 3 Ge–Ge, 1 Ge–H, 1 Ge–O and 1 O–H. It had none of its 1 ligand, and took 1 from other atoms.", "r²SCAN+rVV10": 3.95, "RPBE": 2.46, "rev-vdW-DF2": 3.22, "HSE06": 3.63}, {"member": "8.8 per nm², or 2 for each (1×1) cell of the unreconstructed face", "note": "Bonds cut: 3 Ge–Ge and 1 O–H. It had 1 of its 1 ligand already. Its own record lists a doubt.", "r²SCAN+rVV10": 4.34, "RPBE": 2.63, "rev-vdW-DF2": 3.36, "HSE06": 4.13}, {"member": "17.7 per nm², or 4 for each (1×1) cell of the unreconstructed face", "note": "Bonds cut: 1 Ge–Ge, 3 Ge–O and 1 O–H. It had 1 of its 1 ligand already.", "r²SCAN+rVV10": 3.88, "RPBE": 2.04, "rev-vdW-DF2": 3.06, "HSE06": 3.41}, {"member": "26.5 per nm², or 6 for each (1×1) cell of the unreconstructed face", "note": "Bonds cut: 1 Ge–Ge, 5 Ge–O and 1 O–H. It had 1 of its 1 ligand, but by the net change it left 1 of those behind, and took 1 from other atoms.", "r²SCAN+rVV10": 2.91, "RPBE": 0.96, "rev-vdW-DF2": 2.29, "HSE06": 2.17}], "agreement": {"margin": 0.03, "all methods": {"on_each_member's_sign": {"agree": 6, "disagree": 0}, "on_each_pair's_order": {"agree": 12, "disagree": 2, "too_close_to_tell": 1}}, "RPBE against r²SCAN+rVV10": {"on_each_member's_sign": {"agree": 6, "disagree": 0}, "on_each_pair's_order": {"agree": 12, "disagree": 2, "too_close_to_tell": 1}, "mean_difference": -1.57, "mean_absolute_difference_as_percent_of_the_mean_size": 42.3, "mean_absolute_difference_in_changes_between_members_as_percent_of_their_mean_size": 67.1}, "rev-vdW-DF2 against r²SCAN+rVV10": {"on_each_member's_sign": {"agree": 6, "disagree": 0}, "on_each_pair's_order": {"agree": 14, "disagree": 0, "too_close_to_tell": 1}, "mean_difference": -0.753, "mean_absolute_difference_as_percent_of_the_mean_size": 20.2, "mean_absolute_difference_in_changes_between_members_as_percent_of_their_mean_size": 26.4}, "HSE06 against r²SCAN+rVV10": {"on_each_member's_sign": {"agree": 6, "disagree": 0}, "on_each_pair's_order": {"agree": 14, "disagree": 1}, "mean_difference": -0.37, "mean_absolute_difference_as_percent_of_the_mean_size": 9.9, "mean_absolute_difference_in_changes_between_members_as_percent_of_their_mean_size": 40.2}}}]}